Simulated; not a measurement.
{"material": "amorphous SiO₂/largely crystalline HfO₂ with an oxide layer of 50% Ra and 50% Yb", "family": "dipole layers between amorphous silica and largely crystalline hafnia", "design": {"dopant": "Yb", "codopant": "Ra", "share": 50}, "added_cations_1e14_per_cm2": {"Ra": 3.63, "Yb": 3.63}, "method": "Learned potentials made this structure. NEP89 quenched the two films, and PET-MAD relaxed them, and then, with every mass set to 25 u, melted the middle of the stack at 5000 K, held it at 3200 K for 4.5 ps, cooled it to 1400 K in 9 ps and then to 100 K, and relaxed it. r²SCAN in VASP at 420 eV (PAW, Γ point, dipole correction) then relaxed it for up to 12 steps, towards 0.12 eV/Å. Atoms tagged 0 stayed where the potentials put them, and those tagged 2 moved as one body. A threshold shift is the vacuum step of a blank, which is the same stack with a layer of HfO₂, less this stack's. The learned potential is poor for open 4f shells, so it melted Lu in place of Yb, and only the DFT relaxation tells the two apart. There Yb is trivalent, with its 4f electrons held in the core, so their levels are left out of the gap. Our DFT code has no PAW file of Eu, Gd or Yb with 4f in the core, so VASP calculated these cells. The undoped ones are our DFT code's.", "check_against_measurements": "This method missed its check: for six elements, differences between mean shifts were 0.32 V off, where 0.25 was allowed and predicting no change gives 0.44. That supports a large change's direction, and not its size. The other quantities are unchecked. No measured shift was compared for Ra. No measured shift was compared for Yb.", "limits": "There is no silicon channel, gate metal or fixed charge, and the layer was put at the interface by hand. The potentials have no explicit long-range electrostatics. PET-MAD's energies favour large dipoles more than r²SCAN's do, so it probably exaggerates differences between layers. The slab's free faces can set its gap. The melt's height is fixed by an assumed volume for each oxide, which the added thickness mostly repeats.", "note": "This is one small glass. Its step scatters from glass to glass by 0.6 to 1.2 V, depending on the layer, so only the mean of many is a prediction. A state's shares are of its weight inside VASP's PAW spheres, and another division would give other shares.", "zero_of_the_shifts": "The blank only adds HfO₂ to HfO₂, which should shift nothing, yet its vacuum step lies 0.26 ± 0.05 V from that of the stack with no layer, for an unknown cause. So the zero of these shifts is unsure by about that much, and those from the blank were mostly more negative than the measured ones.", "threshold_shift_of_all_cells_V": {"mean": -0.791, "standard_error": 0.085, "cells": 128, "mean_from_the_stack_with_no_layer": -0.526}, "r2SCAN": {"vacuum_step_hafnia_less_silica_eV": -2.88, "slab_gap_eV": 2.617, "highest_filled_state_shares": {"O": 0.95, "Si": 0.01, "Hf": 0.0, "Yb": 0.03, "Ra": 0.0}, "lowest_empty_state_shares": {"O": 0.18, "Si": 0.0, "Hf": 0.82, "Yb": 0.0, "Ra": 0.0}, "threshold_shift_V": 1.36, "largest_force_left_eV_per_angstrom": 0.41, "dopants": {"Ra": {"effective_coordination_number": 5.62, "oxygen_bond_angstrom": 2.797, "share_of_its_oxygens_on_Si": 0.48, "share_of_its_oxygens_on_Hf": 0.62}, "Yb": {"effective_coordination_number": 5.07, "oxygen_bond_angstrom": 2.187, "share_of_its_oxygens_on_Si": 0.45, "share_of_its_oxygens_on_Hf": 0.6}}, "Si_O_Si_bridges": 41, "oxygens_on_one_Si": 14, "O_O_bonds": 0}, "structure_from_the_learned_potentials": {"cell_angstrom": [10.5, 10.5, 30.0], "elements": "O Si O Si O O O Si O O Si Si O O Si Si O Si O Si O O O O O O Si O O Si Si O Si O O O O O O O O O Si O Si Si Si Si O O O O O O O O Si Si O O O O Si Si O O Si O O O O Si O O Hf O Hf O O O O O O O Hf Hf O Hf O O O O O O O O O O O Hf O Hf O O O Hf Hf O Hf O Hf O O O O Hf O O O O O Hf Hf Hf O Hf O Hf O O O O O Hf Hf O Hf Hf Hf O Hf O Hf O Yb O Ra Ra O O Yb O Yb Ra Yb O Ra O O O O O", "tags": "100110101110011100010110001110011100100000011001011110001000101100111110121121111111111222122111222222212111222122212121222111112221211222211122111111111111111111", "positions_angstrom": [[6.374, 1.957, 12.677], [8.084, 5.656, 6.781], [2.458, 1.23, 7.978], [3.524, 8.967, 16.409], [4.067, 6.108, 10.109], [4.621, 7.228, 5.686], [2.404, 3.102, 10.043], [8.967, 0.831, 7.366], [3.912, 7.206, 12.461], [5.733, 8.208, 10.677], [2.811, 3.427, 11.577], [7.81, 8.662, 6.983], [7.625, 8.585, 8.616], [8.262, 6.8, 10.813], [3.06, 6.362, 11.356], [6.614, 9.233, 9.754], [8.011, 5.58, 8.41], [2.859, 3.557, 5.948], [8.404, 7.239, 6.454], [8.009, 7.004, 12.399], [5.014, 1.647, 7.424], [8.119, 8.579, 12.745], [9.076, 2.065, 10.812], [6.356, 9.006, 6.351], [0.539, 3.223, 8.146], [4.599, 8.04, 8.15], [5.935, 2.824, 11.346], [9.467, 4.587, 10.431], [6.394, 6.753, 12.802], [5.016, 5.669, 6.1], [3.93, 6.607, 8.576], [5.399, 9.227, 13.161], [1.219, 7.414, 9.372], [2.547, 4.983, 11.985], [9.648, 1.973, 6.417], [4.716, 5.544, 7.678], [1.067, 0.633, 10.829], [10.43, 6.488, 9.134], [6.643, 5.344, 6.016], [5.637, 10.237, 8.939], [2.336, 6.854, 8.334], [2.965, 3.714, 7.56], [6.07, 1.26, 8.571], [7.082, 3.972, 11.288], [5.379, 7.933, 12.242], [10.417, 3.417, 6.627], [4.815, 8.59, 6.62], [8.569, 9.89, 11.879], [9.85, 0.458, 8.66], [9.708, 9.39, 10.871], [7.335, 10.195, 10.855], [2.027, 2.504, 12.613], [1.804, 7.244, 10.894], [3.967, 4.629, 5.353], [7.546, 1.38, 7.924], [0.984, 8.976, 9.225], [6.097, 2.539, 14.199], [3.644, 0.997, 6.835], [3.87, 9.921, 6.405], [9.304, 4.615, 6.396], [4.431, 3.277, 11.704], [1.226, 3.705, 5.645], [9.011, 5.912, 9.659], [8.666, 3.511, 11.309], [8.76, 9.914, 6.578], [3.258, 1.998, 5.589], [0.176, 10.222, 9.856], [2.348, 1.355, 18.086], [5.885, 2.117, 9.918], [8.874, 6.238, 13.462], [2.311, 9.914, 15.616], [2.073, 2.758, 8.512], [9.954, 1.052, 19.805], [3.231, 9.024, 22.825], [1.118, 0.647, 16.706], [10.299, 3.362, 18.38], [1.478, 7.91, 23.11], [1.275, 7.912, 21.023], [2.808, 8.601, 17.822], [9.064, 0.348, 13.065], [8.476, 7.697, 21.086], [8.196, 2.694, 20.96], [7.408, 8.612, 18.263], [1.478, 2.66, 21.038], [2.848, 4.898, 20.721], [0.223, 10.136, 20.916], [6.66, 6.313, 16.122], [10.229, 10.497, 24.213], [8.478, 4.094, 24.639], [4.976, 4.094, 24.647], [3.278, 3.564, 19.359], [8.48, 1.288, 24.588], [1.481, 9.348, 24.637], [4.97, 8.248, 20.935], [7.273, 4.028, 18.576], [0.46, 2.186, 15.826], [10.228, 9.024, 22.824], [8.477, 9.346, 24.639], [4.978, 6.537, 24.59], [3.23, 5.244, 24.215], [10.226, 1.247, 22.629], [3.231, 10.493, 24.216], [1.476, 6.538, 24.582], [4.785, 0.799, 19.763], [1.474, 1.29, 24.586], [8.658, 10.149, 18.633], [10.132, 3.286, 20.264], [10.071, 8.944, 19.491], [6.729, 10.495, 24.215], [3.231, 3.774, 22.824], [8.477, 2.659, 23.113], [3.875, 7.573, 15.553], [6.725, 3.775, 22.826], [3.23, 1.247, 22.633], [4.979, 9.345, 24.643], [4.99, 5.902, 15.176], [6.723, 6.498, 22.633], [8.941, 5.024, 20.65], [6.726, 9.026, 22.823], [0.938, 5.117, 20.31], [10.228, 6.496, 22.629], [8.477, 7.91, 23.113], [6.727, 5.243, 24.217], [10.108, 6.783, 20.312], [5.457, 3.11, 20.907], [7.844, 5.782, 17.712], [7.435, 1.323, 18.421], [2.971, 1.606, 19.956], [1.481, 4.096, 24.639], [3.23, 6.497, 22.632], [4.982, 1.288, 24.592], [7.397, 2.329, 15.217], [8.48, 6.535, 24.583], [6.62, 1.363, 20.353], [7.002, 4.537, 20.527], [10.23, 3.772, 22.824], [4.978, 7.907, 23.114], [1.48, 2.658, 23.112], [10.23, 5.244, 24.212], [2.078, 10.36, 20.455], [6.776, 8.185, 20.15], [3.291, 6.312, 19.568], [4.978, 2.657, 23.116], [6.727, 1.249, 22.632], [3.097, 8.408, 19.896], [9.223, 3.507, 12.868], [7.064, 9.596, 15.174], [3.31, 0.205, 13.149], [8.856, 4.616, 16.357], [7.554, 10.112, 20.459], [8.189, 4.555, 14.374], [9.658, 0.186, 16.981], [8.974, 2.532, 16.937], [4.928, 2.295, 17.226], [10.481, 1.739, 12.329], [4.032, 4.734, 16.278], [1.656, 5.188, 17.352], [5.997, 4.21, 14.208], [9.593, 6.471, 18.394], [4.835, 9.884, 16.491], [4.804, 1.77, 14.722], [6.652, 6.26, 19.502]]}, "structure_after_r2SCAN": {"cell_angstrom": [10.5, 10.5, 30.0], "elements": "O Si O Si O O O Si O O Si Si O O Si Si O Si O Si O O O O O O Si O O Si Si O Si O O O O O O O O O Si O Si Si Si Si O O O O O O O O Si Si O O O O Si Si O O Si O O O O Si O O Hf O Hf O O O O O O O Hf Hf O Hf O O O O O O O O O O O Hf O Hf O O O Hf Hf O Hf O Hf O O O O Hf O O O O O Hf Hf Hf O Hf O Hf O O O O O Hf Hf O Hf Hf Hf O Hf O Hf O Yb O Ra Ra O O Yb O Yb Ra Yb O Ra O O O O O", "tags": "100110101110011100010110001110011100100000011001011110001000101100111110121121111111111222122111222222212111222122212121222111112221211222211122111111111111111111", "positions_angstrom": [[6.105, 1.594, 12.483], [8.084, 5.656, 6.781], [2.458, 1.23, 7.978], [3.629, 8.375, 16.208], [4.025, 6.044, 10.088], [4.621, 7.228, 5.686], [2.375, 3.072, 10.054], [8.967, 0.831, 7.366], [3.868, 7.216, 12.366], [5.75, 8.096, 10.603], [2.84, 3.382, 11.581], [7.81, 8.662, 6.983], [7.625, 8.585, 8.616], [8.331, 6.579, 10.854], [3.02, 6.306, 11.332], [6.603, 9.197, 9.75], [8.011, 5.58, 8.41], [2.859, 3.557, 5.948], [8.404, 7.239, 6.454], [7.993, 6.802, 12.409], [5.014, 1.647, 7.424], [8.176, 8.375, 12.701], [9.167, 1.823, 10.944], [6.356, 9.006, 6.351], [0.539, 3.223, 8.146], [4.599, 8.04, 8.15], [5.928, 2.75, 11.336], [9.462, 4.367, 10.267], [6.357, 6.594, 12.721], [5.016, 5.669, 6.1], [3.93, 6.607, 8.576], [5.435, 9.111, 13.077], [1.21, 7.416, 9.358], [2.525, 4.936, 12.009], [9.648, 1.973, 6.417], [4.716, 5.544, 7.678], [1.074, 0.534, 10.907], [10.43, 6.488, 9.134], [6.643, 5.344, 6.016], [5.637, 10.237, 8.939], [2.336, 6.854, 8.334], [2.965, 3.714, 7.56], [6.07, 1.26, 8.571], [7.223, 3.749, 11.552], [5.383, 7.816, 12.172], [10.417, 3.417, 6.627], [4.815, 8.59, 6.62], [8.552, 9.762, 11.9], [9.85, 0.458, 8.66], [9.68, 9.33, 10.846], [7.307, 10.1, 10.9], [2.124, 2.426, 12.632], [1.754, 7.188, 10.887], [3.967, 4.629, 5.353], [7.546, 1.38, 7.924], [0.984, 8.976, 9.225], [5.815, 2.026, 14.033], [3.644, 0.997, 6.835], [3.87, 9.921, 6.405], [9.304, 4.615, 6.396], [4.471, 3.375, 11.588], [1.226, 3.705, 5.645], [9.058, 5.791, 9.636], [8.821, 3.315, 11.3], [8.76, 9.914, 6.578], [3.258, 1.998, 5.589], [0.148, 10.212, 9.875], [2.321, 0.378, 17.781], [5.948, 2.223, 9.833], [8.712, 5.98, 13.559], [2.299, 9.121, 15.432], [2.073, 2.758, 8.512], [10.085, -0.296, 19.422], [3.415, 7.638, 22.435], [1.052, -0.143, 16.351], [10.333, 1.971, 17.912], [1.662, 6.523, 22.721], [1.447, 6.572, 20.651], [3.077, 7.779, 17.619], [9.035, 0.176, 13.123], [8.713, 6.371, 20.71], [8.412, 1.356, 20.576], [7.659, 7.217, 17.941], [1.546, 1.255, 20.675], [2.99, 3.805, 20.33], [0.336, 8.774, 20.526], [6.767, 5.351, 15.911], [10.413, 9.11, 23.824], [8.662, 2.708, 24.25], [5.161, 2.707, 24.257], [3.571, 2.279, 19.326], [8.664, -0.098, 24.199], [1.665, 7.962, 24.247], [5.194, 6.909, 20.615], [7.51, 2.849, 18.1], [0.505, 1.295, 15.206], [10.412, 7.638, 22.434], [8.662, 7.96, 24.25], [5.162, 5.151, 24.2], [3.414, 3.858, 23.826], [10.41, -0.139, 22.239], [3.415, 9.107, 23.826], [1.66, 5.152, 24.192], [4.864, -0.571, 19.573], [1.659, -0.097, 24.196], [8.841, 8.928, 18.246], [10.305, 1.942, 19.811], [10.224, 7.655, 19.053], [6.913, 9.108, 23.826], [3.415, 2.388, 22.435], [8.661, 1.272, 22.724], [4.222, 7.092, 15.329], [6.909, 2.389, 22.436], [3.414, -0.139, 22.244], [5.163, 7.959, 24.253], [4.959, 5.243, 15.092], [6.907, 5.112, 22.244], [9.158, 3.694, 20.254], [6.91, 7.64, 22.434], [1.09, 3.766, 19.836], [10.412, 5.11, 22.239], [8.661, 6.523, 22.723], [6.911, 3.857, 23.828], [10.332, 5.431, 19.908], [5.793, 1.786, 20.458], [7.965, 4.815, 17.428], [7.498, 0.067, 18.075], [3.057, 0.315, 19.593], [1.666, 2.71, 24.249], [3.414, 5.111, 22.242], [5.166, -0.098, 24.202], [7.091, 1.686, 15.042], [8.664, 5.149, 24.194], [6.719, 0.017, 19.952], [7.25, 3.188, 20.095], [10.414, 2.386, 22.434], [5.163, 6.521, 22.725], [1.664, 1.272, 22.722], [10.414, 3.858, 23.823], [2.175, 9.074, 20.156], [7.002, 6.899, 19.846], [3.494, 5.171, 19.199], [5.162, 1.271, 22.726], [6.911, -0.137, 22.242], [3.324, 7.249, 19.572], [9.486, 3.424, 12.825], [6.983, 8.872, 15.116], [3.161, -0.17, 12.855], [8.913, 3.667, 15.997], [7.745, 8.8, 20.057], [7.996, 4.147, 14.164], [9.642, -0.757, 16.604], [8.686, 1.572, 16.588], [4.921, 1.594, 17.052], [10.577, 1.552, 12.558], [3.886, 4.134, 16.105], [1.261, 3.898, 16.424], [5.834, 3.704, 14.008], [9.818, 5.225, 18.019], [4.792, 9.469, 16.368], [4.448, 1.418, 14.537], [6.84, 4.966, 19.218]]}, "run_times": ["melt and quench of 2 cells with the learned potential PET-MAD, 64 runs (162 atoms): 2,057 to 6,083 s each on 4 vCPUs (AMD EPYC, Intel Xeon).", "r²SCAN relaxation in VASP, 128 runs (162 atoms): 1,213 to 7,098 s each on 16 vCPUs (AMD EPYC, Intel Xeon).", "HSE06 single point in VASP, 4 runs (162 atoms): 1,849 to 2,240 s each on 16 vCPUs (AMD EPYC, Intel Xeon)."]}